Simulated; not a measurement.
{"step": "AlBrI* → AlI* + Br*", "face": "D0₂₃-ZrAl₃(110)", "about": "Part of a network of reactions for the thermal atomic layer deposition of ZrAl3 on itself. The slab was cut from the crystal at rev-vdW-DF2's lattice (a = 4.007, c = 17.296 Å), and is 8.6 Å thick, with its lowest 57% of atoms held and Al outermost. In rev-vdW-DF2 it had the lowest surface energy of 26 endings of 5 low-index faces that aren't polar, each in its smallest cell, at chemical potentials midway between those of the film's equilibria with its two neighbouring solids. In rev-vdW-DF2's tests of this slab with Cl, CO and an adatom, a finer k-mesh than the energies' moved an energy of adsorption by up to 0.03 eV (1.9%), a wider cell (where the site was the same) by 0.01 eV (0.7%), and more held layers by 0.05 eV (3.6%), where the percentages are of those energies' mean size. The film is taken to be this form of the crystal, though it may grow in another, or be amorphous.", "method": "Plane-wave PAW DFT in our DFT code. rev-vdW-DF2 made the structures and vibrations, from starts that learned potentials proposed, and r²SCAN+rVV10, optB88-vdW and RPBE are single points on those structures. optB88-vdW is close kin to rev-vdW-DF2, so their agreement shows little, and RPBE has no dispersion, so it binds large fragments too weakly. A star marks what is adsorbed. Each fragment is alone in its cell on a clean face, where a film that grows is crowded and rough. Energies are electronic, with no zero-point energy unless they say so. The slab is Al66Zr18, with its lowest 48 atoms held, in a cell of 1.47 nm² by 25 Å, with a dipole correction. Its k-mesh is 2×2 shifted for structures and 3×3 shifted for energies, which are extrapolated from a Gaussian smearing of 0.2 eV. Each energy had a search for lower electronic states. rev-vdW-DF2's also tested for a magnet, and the other methods have spin only where it found one. Wavenumbers are with the slab held still, so by the reduced mass the stretch of a bond to one of its atoms is too low, by up to about half where that atom is much the lighter. Reactants and products are each at their lowest found, and apart, from runs that aren't among those timed here. Atoms count as bonded within 1.22 times the sum of their covalent radii plus 0.1 Å, and hollows of different stacking aren't told apart.", "search": "The learned potential PET-MAD began 18 scans and 40 guesses with the bonds half made, and refined the lowest, which it also tried at 24 other places. Another learned potential climbed from 32 copies of the lowest tops. DFT tried 3 of the lowest paths, and a lower one may exist. Moves between sites and conformers are taken to be faster than the step. One calculator jumped between all these structures, which is the likely cause of any warning on its trajectory's energy.", "known_errors": ["Against 15 barriers of small molecules on Ru, Rh, Ir and NiAl, derived from measurements (three are those of functionals that match molecular beams, one of them RPBE), the mean absolute error was 0.41 eV (46% of the mean size) in rev-vdW-DF2, 0.50 (55%) in r²SCAN+rVV10, 0.35 (39%) in optB88-vdW and 0.16 (18%) in RPBE. On average rev-vdW-DF2 put the 7 from the gas 0.56 eV (77%) too low, the 5 splittings on the surface 0.29 eV (31%) too low and the 3 recombinations 0.28 eV (22%) too high. In rev-vdW-DF2, 29 differences between them of over 0.2 eV (0.87 on average) were 58% off, and 86% had the right sign. So rev-vdW-DF2 missed our pass mark (0.2 eV and 25%, with differences under 50% off and 85% right in sign). RPBE met it. Trends between faces are barely tested. No measured case had a halogen, a precursor or a large ligand, or was on Mo or a silicide.", "In all 26 whole reactions that were checked against tabulated enthalpies (of metal halides, carbonyls and RuO₄), all four methods put the way from the gaseous precursor to the film too far uphill, by a mean 1.6 to 1.9 eV a molecule (47% to 57% of the mean size). Their spread doesn't show this error, and how it's shared among the steps is unknown.", "A random 162 steps were searched again on PET-MAD alone, about three times as hard and from another seed. In rev-vdW-DF2 its top was over 0.1 eV lower (about 14% of a typical barrier) in 24, and that much higher in 11. Only 10 of the lower ones were converged saddles that lead to the products, and those were at most 0.5 eV lower.", "As a test of the program alone, VASP made r²SCAN+rVV10 single points on the same structures for 1099 steps of smaller fragments without spin. Its barriers differed from our DFT code's by a mean 0.004 eV (0.6% of their mean size), and by at most 0.03."], "outcome": "The top is a saddle that was converged on DFT's forces, with a negative curvature along its mode. DFT relaxations from its two sides gave the structures before and after it. Those could stop at 0.05 eV/Å, so either may be a shelf and no true minimum.", "top_above_the_reactants_eV": {"rev-vdW-DF2": 0.27, "r²SCAN+rVV10": 0.3, "optB88-vdW": 0.26, "RPBE": 0.24, "range": "0.06 eV, 22% of their mean size (0.04 eV without RPBE)"}, "reaction_energy_eV": {"rev-vdW-DF2": 0.1, "r²SCAN+rVV10": 0.04, "optB88-vdW": 0.1, "RPBE": 0.02, "range": "0.08 eV, of values near zero (0.06 eV without RPBE)", "signs": "too near zero to tell"}, "rates": {"about": "By transition-state theory, at kT/h over the highest in free energy of the top and the two sides, with no tunnelling, diffusion or count of equivalent paths. Where two fragments meet, a constant is per site, and is to be multiplied by both coverages. The adsorbate's atoms vibrate harmonically on a rigid slab, with imaginary modes and those under 50 cm⁻¹ raised to that, which understates the entropy of what is loosely bound.", "°C": [200, 300, 400], "forward": {"rev-vdW-DF2_zero_point_change_to_the_top_eV": -0.01, "rev-vdW-DF2_prefactor_over_the_top_at_300_°C_per_s": "2.6e+12", "log10_rate_constant_per_s": {"rev-vdW-DF2": [9.6, 10.1, 10.5], "r²SCAN+rVV10": [9.3, 9.8, 10.2], "optB88-vdW": [9.7, 10.2, 10.5], "RPBE": [9.9, 10.3, 10.7], "range": [0.6, 0.5, 0.5], "range_without_RPBE": [0.4, 0.4, 0.3]}}, "backward": {"rev-vdW-DF2_zero_point_change_to_the_top_eV": -0.01, "rev-vdW-DF2_prefactor_over_the_top_at_300_°C_per_s": "3.1e+12", "log10_rate_constant_per_s": {"rev-vdW-DF2": [10.8, 11.1, 11.3], "r²SCAN+rVV10": [9.8, 10.3, 10.6], "optB88-vdW": [10.9, 11.2, 11.4], "RPBE": [10.2, 10.6, 10.9], "range": [1.1, 0.9, 0.8], "range_without_RPBE": [1.1, 0.9, 0.8]}}}, "in_rev-vdW-DF2": {"apart": {"AlBrI*": "Al to 4 Al and 1 Zr; Br to 1 Al; I to 1 Al", "AlI*": "Al to 5 Al", "Br*": "Br to 2 Al"}, "along_the_path": {"before": {"eV_against_the_top_on_the_structures_mesh": -0.24, "parting_Al1–Br2_Å": 2.43, "bonded": "Al to 4 Al and 1 Zr; Br to 1 Al; I to 1 Al"}, "top": {"eV_against_the_top_on_the_structures_mesh": 0.0, "parting_Al1–Br2_Å": 3.1, "bonded": "Al to 4 Al and 1 Zr; Br to 1 Al"}, "after": {"eV_against_the_top_on_the_structures_mesh": -0.14, "parting_Al1–Br2_Å": 3.98, "bonded": "Al to 4 Al and 1 Zr; Br to 2 Al"}}, "at_the_top": {"bonds_to_the_slab_Å": {"Al1–Zr(s)": [2.67], "Al1–Al(s)": [2.9, 2.92, 3.0, 3.0], "Br2–Al(s)": [2.46]}, "own_bonds_Å": {"Al1–I3": 2.51}, "bader_charge_e": -0.9, "bader_charges_e": {"Al1": 0.56, "Br2": -0.77, "I3": -0.69}, "work_function_eV": {"clean": 4.21, "with_it": 4.53}, "d_band_centre_of_the_bonded_atoms_when_clean_eV": 1.24, "largest_move_of_a_slab_atom_Å": 0.12, "wavenumbers_cm-1": "58i 15 25 41 66 107 144 166 395", "structure_Å": "Al1 0.00 0.00 1.18; Br2 2.89 0.24 2.29; I3 -1.13 -0.02 3.42; Zr(s) 0.09 -0.17 -1.49; Al(s) 2.57 -0.71 0.04; Al(s) 0.60 -2.71 0.03; Al(s) -2.57 0.38 -0.32; Al(s) -0.50 2.47 -0.29"}}, "run_times": ["a search for a fragment's poses with the learned potential PET-MAD (87 atoms): 420 s on 16 vCPUs (AMD EPYC).", "a search for a step's saddles with the learned potential PET-MAD (87 atoms): 402 s on 16 vCPUs (Intel Xeon).", "rev-vdW-DF2 search for a saddle and its ends in our DFT code, with the learned potential PET-MAD choosing the steps (87 atoms): 445 s on 16 vCPUs (AMD EPYC).", "rev-vdW-DF2 relaxation of a slab in our DFT code (84 atoms): 34 s on 16 vCPUs (Intel Xeon).", "rev-vdW-DF2 single point on a slab in our DFT code, with a search for lower electronic states, 3 runs (84 to 87 atoms): 63 to 386 s each on 16 vCPUs (AMD EPYC, Intel Xeon).", "r²SCAN+rVV10 single point on a slab in our DFT code, with a search for lower electronic states, 2 runs (84 to 87 atoms): 99 to 108 s each on 16 vCPUs (AMD EPYC).", "optB88-vdW single point on a slab in our DFT code, with a search for lower electronic states, 2 runs (84 to 87 atoms): 46 to 56 s each on 16 vCPUs (AMD EPYC).", "RPBE single point on a slab in our DFT code, with a search for lower electronic states, 2 runs (84 to 87 atoms): 31 to 93 s each on 16 vCPUs (AMD EPYC, Intel Xeon).", "searches for saddles and their ends with a learned potential, and not DFT (87 atoms): 23 s on one shared H100.", "rev-vdW-DF2 force constants of an adsorbate by finite differences in our DFT code (87 atoms): 251 s on 16 vCPUs (AMD EPYC)."]}